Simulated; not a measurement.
{"formula": "K3PmDy2Se6", "space_group": "C2/m", "property": "effective masses", "method": {"name": "r²SCAN+rVV10 without spin–orbit coupling or phonons, as the bare bands' conductivity masses, averaged over each edge's carriers at 300 K", "program": "Our DFT code and BoltzTraP2 26.3.1", "known_error": "We have no test with 4f electrons in the core, and in our tests against HSE06 with spin–orbit coupling, r²SCAN's mean masses were 8% off for the electrons of 12 semiconductors and 13% off for the holes of nine, which were mostly too light."}, "notes": ["A carrier's mass is the harmonic mean over directions.", "The distance to the next band is the least at one k-point, among the states within 0.1 eV of the edge.", "Real 4f levels, which are left out, can lie within the gap, and then take the place of a band edge.", "Coordinates of k are in the reciprocal axes of the conventional cell.", "The remaining notes are on the crystal's structure and ground state.", "Pm and Dy are calculated as trivalent, with their 4f electrons held in the core, so those moments and levels are left out. Their PAW files are pslibrary's, regenerated with an added f projector that was set by agreement with VASP.", "The gap in r²SCAN+rVV10 is usually too narrow, but the 4f levels that are left out, above all Pr's and Tb's, can really lie inside a wide gap, and make the real one narrower still."], "structure": {"cell": {"a": 7.283, "b": 12.617, "c": 7.938, "beta": 107.82}, "sites": [["K", "2a", 0, 0, 0], ["K", "4g", 0, 0.3348, 0], ["Pm", "2d", 0, 0.5, 0.5], ["Dy", "4h", 0, 0.1669, 0.5], ["Se", "4i", 0.2296, 0, 0.7089], ["Se", "8j", 0.2399, 0.33, 0.7094]], "relaxed_in": "r²SCAN+rVV10", "starting_structure": "a calculated one from the Alexandria database"}, "values": {"electron_mass_mₑ": 0.52, "electron_masses_by_direction_mₑ": {"along b": 0.46, "along a": 0.46, "normal to the ab plane": 0.72}, "electron_density_of_states_mass_mₑ": 1.3, "effective_density_of_conduction_states_at_300_K_per_cm3": 3.9e+19, "conduction_bottom_at": "zone-boundary point k = (0, 1, 0)", "distance_to_the_next_conduction_band_eV": 0.37, "hole_mass_mₑ": 0.7, "hole_masses_by_direction_mₑ": {"along a": 0.51, "along b": 0.51, "normal to the ab plane": 2.9}, "hole_density_of_states_mass_mₑ": 1.3, "effective_density_of_valence_states_at_300_K_per_cm3": 3.9e+19, "valence_top_at": "Γ", "distance_to_the_next_valence_band_eV": 0.0}, "ground_state": {"method": "r²SCAN+rVV10", "program": "our DFT code", "energy_above_hull_meV_per_atom": 2, "magnetic_order_without_4f_moments": "none"}, "notes_on_the_results": {"notes": ["Two bands meet at the valence top, to within 5 meV."]}, "run_times": {"this_property": ["Our DFT code, r²SCAN+rVV10 single point with band energies, 6 runs (12 atoms, 30 k-points): from 13 s (bands at 53 k-points) to 48 s (bands at 320 k-points) on 16 vCPUs (Intel Xeon), summing to 3.1 min.", "BoltzTraP2, band interpolation and Boltzmann transport (12 atoms, 6 bands, 772 irreducible k-points): 37 s on 4 vCPUs (AMD EPYC).", "Together these used 53 vCPU-minutes."]}}